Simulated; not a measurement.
{"formula": "CsPbVI6", "space_group": "P1", "property": "magnetic ordering temperature, exchange couplings and magnons", "method": {"name": "r²SCAN+U+rVV10 (U = 1 eV on V) fit to collinear orders' energies, with a classical Monte Carlo", "program": "The DFT code and UppASD 6.0.2", "known_error": "On oxides and fluorides with a U it was mostly too low, and came within a quarter of the measured ordering temperature for 7 of 9 in our first test but only 1 of 11 in a second, where it gave 0.1 to 2 times the measured one, and it was far too high for a ferromagnetic iodide."}, "notes": ["These values belong to the calculated collinear order, which may well not be the real one, and another order would have others.", "The couplings are from the energies of collinear orders, with the relaxed crystal held. 14 runs were made, in cells of up to 18 atoms. The k-meshes have 30 to 36 points.", "The model leaves out anisotropy, which can hold a collinear order against a small gain.", "The Curie–Weiss temperature is much rougher than an ordering temperature, and can have the wrong sign where couplings compete.", "A coupling's neighbours are the number of such pairs that an atom of its first site has, on average.", "With the same couplings, quantum spins S would have mean-field and Curie–Weiss temperatures (S + 1)/S times as large as these classical ones.", "With a U the couplings and magnons may still be too strong. Classical spins order too low, which can hide that in the temperature.", "The values leave out spin–orbit coupling.", "The remaining notes are on the crystal's structure and ground state.", "In our tests on five chlorides and bromides, the gap in r²SCAN with a U was up to 1.5 eV too narrow.", "With spin–orbit coupling a gap in r²SCAN+U+rVV10 is usually too narrow, so it needn't be nearer the real one than the gap without.", "r²SCAN+U+rVV10 can choose the wrong magnetic order, or give one to a crystal that really has none.", "With a U, an order of the d orbitals can distort a crystal far more than it really does."], "caution": "Some of these results are doubtful; see the notes after them.", "values": {"curie_temperature_K": null, "mean_field_temperature_K": null, "curie_weiss_temperature_K": 3.5, "model_keeps_the_order": false, "magnon_bandwidth_meV": null, "mean_spins_with_what_they_induce_μB": {"V": 2.0}, "chief_couplings": [{"pair": "V–V", "distance_Å": 6.8, "neighbours": 2, "J_meV": -0.17}, {"pair": "V–V", "distance_Å": 7.84, "neighbours": 2, "J_meV": -0.05}, {"pair": "V–V", "distance_Å": 7.86, "neighbours": 2, "J_meV": 0.53}, {"pair": "V–V", "distance_Å": 7.86, "neighbours": 2, "J_meV": 0.14}]}, "structure": {"cell": {"a": 6.795, "b": 7.837, "c": 7.853, "alpha": 60.11, "beta": 89.5, "gamma": 89.88}, "sites": [["Cs", "1a", 0, 0, 0], ["Pb", "1a", 0.6681, 0.3322, 0.3329], ["V", "1a", 0.7278, 0.6636, 0.6663], ["I", "1a", 0.5052, 0.3389, 0.9139], ["I", "1a", 0.5049, 0.9169, 0.743], ["I", "1a", 0.5061, 0.7459, 0.3382], ["I", "1a", 0.9801, 0.4672, 0.536], ["I", "1a", 0.9804, 0.5382, 0.9906], ["I", "1a", 0.9807, 0.9916, 0.47]], "relaxed_in": "r²SCAN+U+rVV10 (U = 1 eV on V)", "starting_structure": "a calculated one from the Alexandria database"}, "ground_state": {"method": "r²SCAN+U+rVV10", "program": "dft", "energy_above_hull_meV_per_atom": 56, "magnetic_order": "ferromagnetic", "kind_of_order_is_decided_in_this_method": false}, "notes_on_the_results": {"notes": ["They are fitted to E = −Σ J e·e over pairs of unit vectors, so a positive J favours parallel spins. There are 4 couplings, out to 7.9 Å, which take in those of longer bonds. The fit misses the energies by 0.03 meV per spin, where those energies span 1.7 meV per spin. So large a misfit could hide weak couplings that matter, so the results are rough. One of the orders lies 0.32 meV per spin below the calculated order.", "All of one atom's couplings add up to: V +0.89 meV.", "Cooled in UppASD, the model ends in another collinear order, 0.34 meV per spin below this order. That gain is 43.5% of the cooled state's energy. In that state the V–V pairs at 6.80 Å that are parallel in this order have a mean cosine of −1.00.", "In a classical Monte Carlo (UppASD) the cooled state orders at 3.7 K, against 6.1 K in mean field. Since that state isn't the collinear order that was calculated, neither of its temperatures is given as a value.", "The remaining notes are on the crystal's structure and ground state.", "The crystal's relaxation moved far from the starting structure.", "The crystal's relaxation began in space group P312 with 9 atoms in the primitive cell, and didn't keep that symmetry.", "The magnetic order is undecided, since the lowest states are too close to rank with confidence."]}, "run_times": {"this_property": ["r²SCAN+U+rVV10 single point, 14 runs (18 atoms, spin-polarised): from 54 s (30 k-points) to 4.7 min (36 k-points) on 16 vCPUs (Intel Xeon), summing to 21 min.", "UppASD, classical Heisenberg Monte Carlo temperature scan with the model's ground state (1 spin and 4 couplings per cell, supercells of some thousands of spins): 30 s on 16 vCPUs (AMD EPYC).", "Together these used 5.6 vCPU-hours."]}}